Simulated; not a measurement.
{"formula": "Ag3ZrF8", "space_group": "Pm-3m", "property": "orbital make-up of the electronic states", "method": {"name": "r²SCAN, with Löwdin's projections of the states", "program": "our DFT code", "known_error": "In our tests on 61 crystals, our DFT code and VASP agreed within 0.05 eV on a centre and 1 point on a share nine times in ten, but another choice of orbitals often changes a share by 10 to 60% of itself, and typically moves a centre by 0.1 eV, or by 0.3 for an early metal's d and 0.7 for a metal's p."}, "notes": ["Our DFT code projects the states on free atoms' orbitals, made orthogonal by Löwdin's method, and our own script averages over energy, so counts and shares are approximate.", "A shell's centre is the mean energy of the middle 80% of its filled states, over all its element's atoms, and its marks are the means around their 10% and 90% points. Its count includes its share of the bonds, so a formally empty shell has one too.", "What a shell has below the lowest energy that is counted, as in the 2s bands of N, O and F, is left out, so its count can be short.", "Energies are from the Fermi level, and states are counted down to −12 eV. A shell may have gaps between its marks, so its centre is a mean and needn't be a level. Weight in a distant band can pull a mark far out, and the centre too.", "Densities of states are of both spins, and are converged to about 5%, except beside narrow peaks and in dips. Those at the Fermi level are averaged over about 0.1 eV, so beside a steep edge they take in its tail.", "The rest of the states lies in shells that aren't named, such as most elements' outer s, or in no orbital, as between the atoms. Most metals' empty p shells aren't projected on, so their neighbours' counts and shares take in part of that weight.", "The remaining notes are on the crystal's structure and ground state.", "Without a U, r²SCAN can turn an insulating oxide or halide with moments into a metal.", "r²SCAN can give a metal moments that are too large, or that the real one lacks, and can choose the wrong order."], "caution": "The crystal's structure or ground state is in some doubt; see the notes after the results.", "values": {"filled_shells": {"Ag 4d": {"electrons_per_atom": 9.7, "centre_eV": -1.12, "lower_mark_eV": -3.4, "upper_mark_eV": -0.3}, "Zr 4d": {"electrons_per_atom": 1.4, "centre_eV": -4.98, "lower_mark_eV": -5.5, "upper_mark_eV": -2.2}, "F 2p": {"electrons_per_atom": 5.6, "centre_eV": -3.82, "lower_mark_eV": -5.2, "upper_mark_eV": -1.7}}, "states_at_the_fermi_level_per_eV_per_atom": 0.7, "mean_states_per_eV_per_atom_in_ranges_from_the_fermi_level": {"−1.5 to 0 eV": 1.61, "−0.3 to 0 eV": 1.01, "0 to 0.3 eV": 0.28, "0 to 1.5 eV": 0.056}, "shares_at_the_fermi_level_percent": {"Ag 4d": 75, "F 2p": 24, "Zr 4d": 1, "the rest": 1}, "states_at_the_fermi_level_per_eV_per_atom_of_its_element": {"Ag 4d": 2.11, "Zr 4d": 0.048, "F 2p": 0.25}}, "structure": {"cell": {"a": 5.447}, "sites": [["Ag", "3c", 0, 0.5, 0.5], ["Zr", "1a", 0, 0, 0], ["F", "8g", 0.2268, 0.2268, 0.2268]], "relaxed_in": "r²SCAN", "starting_structure": "a calculated one from the Alexandria database"}, "ground_state": {"method": "r²SCAN", "program": "our DFT code", "energy_above_hull_meV_per_atom": 58, "magnetic_order": "ferromagnetic"}, "notes_on_the_results": {"notes": ["Within 1.5 eV of the Fermi level the density of states, per eV and atom and averaged over about 0.1 eV, is highest (2.88) at −1.30 eV. It stays above half of that from −1.43 to −1.02 eV. Within 1.5 eV of the Fermi level it is lowest (0.000) at the upper end of that range.", "The remaining notes are on the crystal's structure and ground state.", "The Ag ions lie on a symmetry axis and, by a rough count from the net moment, may have their d level partly filled. Uniform strains that split it led to no clearly lower state, but no run started from a Jahn–Teller distortion that alternates from ion to ion. So r²SCAN could have missed a gap that needs such a distortion, or an order of the orbitals or charges.", "The ground state's Fermi level lies about 0.1 eV below a gap of about 3.2 eV, with 1 hole between them for every 12 atoms."]}, "run_times": {"this_property": ["Our DFT code, r²SCAN single point with density of states (12 atoms, 7×7×7 k-mesh, 12×12×12 k-mesh for the density of states, spin-polarised): 16 s on 16 vCPUs (AMD EPYC)."]}}